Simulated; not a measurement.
{"formula": "Cs2NaAu2", "space_group": "C2/c", "property": "orbital make-up of the electronic states", "method": {"name": "r²SCAN, with Löwdin's projections of the states", "program": "our DFT code", "known_error": "In our tests on 61 crystals, our DFT code and VASP agreed within 0.05 eV on a centre and 1 point on a share nine times in ten, but another choice of orbitals often changes a share by 10 to 60% of itself, and typically moves a centre by 0.1 eV, or by 0.3 for an early metal's d and 0.7 for a metal's p."}, "notes": ["Our DFT code projects the states on free atoms' orbitals, made orthogonal by Löwdin's method, and our own script averages over energy, so counts and shares are approximate.", "A shell's centre is the mean energy of the middle 80% of its filled states, over all its element's atoms, and its marks are the means around their 10% and 90% points. Its count includes its share of the bonds, so a formally empty shell has one too.", "Energies are from the Fermi level, and states are counted down to −12 eV, or −17 for Cs 5p. A shell may have gaps between its marks, so its centre is a mean and needn't be a level. Weight in a distant band can pull a mark far out, and the centre too.", "Densities of states are of both spins, and are converged to about 5%, except beside narrow peaks and in dips. Those at the Fermi level are averaged over about 0.1 eV, so beside a steep edge they take in its tail.", "The empty d shell of Cs isn't projected on, though those of Ca, Sr and Ba are. So the other atoms' figures take in part of that weight, and can read up to about a fifth higher than they would beside one of those three.", "These states are calculated without spin–orbit coupling, which would split Au 5d and Cs 5p."], "caution": "Some of these results are doubtful; see the notes after them.", "structure": {"cell": {"a": 12.431, "b": 7.208, "c": 8.739, "beta": 101.81}, "sites": [["Cs", "8f", 0.1466, 0.141, 0.1345], ["Na", "4e", 0, 0.565, 0.25], ["Au", "8f", 0.1477, 0.3417, 0.5121]], "relaxed_in": "r²SCAN", "starting_structure": "a calculated one from the Alexandria database"}, "values": {"filled_shells": {"Cs 5p": {"electrons_per_atom": 6.0, "centre_eV": -10.56, "lower_mark_eV": -10.9, "upper_mark_eV": -10.3}, "Au 5d": {"electrons_per_atom": 9.9, "centre_eV": -4.07, "lower_mark_eV": -4.6, "upper_mark_eV": -3.6}}, "states_at_the_fermi_level_per_eV_per_atom": 0.35, "mean_states_per_eV_per_atom_in_ranges_from_the_fermi_level": {"−1.5 to 0 eV": 0.13, "−0.3 to 0 eV": 0.33, "0 to 0.3 eV": 0.42, "0 to 1.5 eV": 0.6}, "shares_at_the_fermi_level_percent": {"Au 5d": 2, "the rest": 98}, "states_at_the_fermi_level_per_eV_per_atom_of_its_element": {"Au 5d": 0.016}}, "ground_state": {"method": "r²SCAN", "program": "our DFT code", "energy_above_hull_meV_per_atom": 30, "magnetic_order": "none"}, "notes_on_the_results": {"notes": ["Within 1.5 eV of the Fermi level the density of states, per eV and atom and averaged over about 0.1 eV, is highest (1.13) at the upper end of that range. Unaveraged, it is under 0.002, as in a gap or a very light band, from about −1.48 to −0.63 eV.", "The rest of the states lies in shells that aren't named, such as most elements' outer s, or in no orbital, as between the atoms. At the Fermi level it is so large that the named shells are a poor description. Most metals' empty p shells aren't projected on, so their neighbours' counts and shares take in part of that weight."]}, "run_times": {"this_property": ["Our DFT code, r²SCAN single point with density of states (10 atoms, 144 k-points, 968-point k-mesh for the density of states): 28 s on 16 vCPUs (AMD EPYC)."]}}